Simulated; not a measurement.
{"formula": "C19H14FN3O3", "space_group": "P-1", "property": "spin–orbit splittings at the band edges", "method": {"name": "r²SCAN with spin–orbit coupling", "program": "dft", "known_error": "In our tests on 11 semiconductors with no atom heavier than tellurium, r²SCAN's split-off energies were typically 5% under the measured ones (in Carrier and Wei, arXiv:cond-mat/0403409), while its gaps are usually too narrow, and its spin splittings have had only one test against measurement (Sakano et al., arXiv:1205.3005)."}, "notes": ["The bands, and so the gap, were made self-consistent with spin–orbit coupling, with no atom moved.", "The crystal has an inversion, which with time reversal keeps every level twofold, so no band's spins are split.", "Coordinates of k are in the reciprocal axes of the conventional cell.", "The remaining notes are on the crystal's structure and ground state.", "In a crystal of molecules, the gap in r²SCAN+rVV10 was typically 35 to 45% narrower than by G₀W₀ in our tests."], "caution": "The crystal's structure or ground state is in some doubt; see the notes after the results.", "values": {"r²SCAN_gap_without_the_coupling_eV": 2.69, "r²SCAN_gap_with_the_coupling_eV": 2.69, "valence_top_at": "zone-boundary point k = (0, 0.5, −0.5)", "conduction_bottom_at": "near k = (0.12, 0.25, 0)", "valence_spin_splitting_meV": 0, "valence_spin_splitting_coefficient_α_eV_Å": 0, "conduction_spin_splitting_meV": 0, "conduction_spin_splitting_coefficient_α_eV_Å": 0}, "structure": {"cell": {"a": 9.268, "b": 9.193, "c": 10.972, "alpha": 104.77, "beta": 110.92, "gamma": 102.39}, "sites": [["C", "2i", -0.0467, 0.309, 0.3777], ["C", "2i", -0.0164, 0.1812, 0.8168], ["C", "2i", -0.0075, 0.3478, 0.2647], ["C", "2i", 0.0254, 0.2252, 0.5877], ["C", "2i", 0.131, 0.8505, 0.4271], ["C", "2i", 0.0488, 0.2587, 0.4717], ["C", "2i", 0.1511, 0.8717, 0.3126], ["C", "2i", 0.1486, 0.7532, 0.8792], ["C", "2i", 0.1844, 0.6568, 0.6131], ["C", "2i", 0.2083, 0.9193, 0.9232], ["C", "2i", 0.1402, 0.2532, 0.8311], ["C", "2i", 0.2217, 0.6779, 0.9666], ["C", "2i", 0.1568, 0.3347, 0.2822], ["C", "2i", 0.1618, 0.2746, 0.7173], ["C", "2i", 0.2513, 0.2893, 0.3863], ["C", "2i", 0.339, 1.0106, 0.0538], ["C", "2i", 0.3531, 0.7663, 0.0967], ["C", "2i", 0.408, 0.9306, 0.1372], ["C", "2i", 0.5039, 0.7426, 0.4579], ["H", "2i", -0.0337, 0.167, 0.9062], ["H", "2i", 0.0015, 0.4727, 0.2793], ["H", "2i", 0.1533, 0.9787, 0.8548], ["H", "2i", 0.173, 0.5495, 0.9352], ["H", "2i", 0.2354, 0.8949, 0.5286], ["H", "2i", 0.2724, 0.9299, 0.324], ["H", "2i", 0.2452, 0.296, 0.9324], ["H", "2i", 0.2828, 0.3348, 0.7293], ["H", "2i", 0.3869, 0.1399, 0.0905], ["H", "2i", 0.3808, 0.7237, 0.4504], ["H", "2i", 0.4083, 0.7078, 0.1656], ["H", "2i", 0.498, 0.658, 0.3647], ["H", "2i", 0.4436, 0.136, 0.5361], ["H", "2i", 0.4566, 0.3196, 0.36], ["O", "2i", 0.1456, 0.4601, 0.1289], ["O", "2i", 0.1924, 0.2443, 0.4724], ["O", "2i", 0.3594, 0.3878, 0.209], ["N", "2i", 0.2953, 0.6189, 0.6112], ["N", "2i", 0.2232, 0.3959, 0.2034], ["N", "2i", 0.401, 0.2842, 0.4177], ["F", "2i", 0.466, 0.9826, 0.734]], "relaxed_in": "r²SCAN+rVV10", "starting_structure": "a measured one from the Crystallography Open Database"}, "ground_state": {"method": "r²SCAN+rVV10", "program": "dft", "energy_above_hull_meV_per_atom": 360, "magnetic_order": "none"}, "notes_on_the_results": {"notes": ["Without the coupling, neither edge is a threefold level that lies clear of the other bands, so no split-off energy is given.", "The remaining notes are on the crystal's structure and ground state.", "The crystal's relaxation moved far from the starting structure.", "Its volume ends 6% smaller and its cell's b ends 8% shorter than in the measured structure from which it began. The calculation leaves out thermal and zero-point expansion."]}, "run_times": {"this_property": ["r²SCAN single point, 2 runs (80 atoms): 10 s (18 k-points) and 31 s (48 k-points) on 16 vCPUs (Intel Xeon).", "r²SCAN single point with band energies, 3 runs (80 atoms, 18 k-points): from 28 s (bands at 15 k-points) to 51 s (bands at 69 k-points) on 16 vCPUs (Intel Xeon), summing to 2.0 min.", "r²SCAN+SOC single point with band energies (80 atoms, 18 k-points, with a search for the band edges over many further k-points): 55 s on 16 vCPUs (Intel Xeon).", "Together these used 58 vCPU-minutes."]}}